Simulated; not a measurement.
{"formula": "Nb3Mo13", "space_group": "Pm-3m", "property": "optical response and colour of a metal", "method": {"name": "r²SCAN", "program": "dft", "known_error": "In our tests on 21 metals, its reflectance near 633 nm missed the measured one by 4 percentage points in the median, but by 19 to 28 in copper, TiN and AuAl₂, and in an earlier test by 38 in VN."}, "notes": ["The spectrum is that of independent particles, without local fields or spin–orbit coupling. The free electrons' damping isn't calculated, but taken as 0.1 eV. The transitions between bands are smeared by 0.1 eV, and their lifetimes, which would smooth peaks and dips, are left out.", "A reflectance is a flat surface's at normal incidence, and the colour is that of its mirror reflection in daylight. They and ε are means over polarisations. The film is free-standing and has that mean ε, and the sunlight is AM1.5G. The sphere is far smaller than the wavelength, and a value for a range is a mean over photon energy.", "The lowest plasmon is taken as the first energy at which ε₁ rises through zero with an ε₂ under 2, or under 5 if that zero is sharp. The strongest peak of energy loss can lie far higher. Over 8 eV ε₁ often grazes zero, so the plasmon can be many eV wide, and another zero could have counted. Its energy hasn't been tested against measurement."], "structure": {"cell": {"a": 6.349}, "sites": [["Nb", "3c", 0, 0.5, 0.5], ["Mo", "1a", 0, 0, 0], ["Mo", "1b", 0.5, 0.5, 0.5], ["Mo", "3d", 0.5, 0, 0], ["Mo", "8g", 0.2487, 0.2487, 0.2487]], "relaxed_in": "r²SCAN", "starting_structure": "a calculated one from the Open Quantum Materials Database"}, "values": {"unscreened_plasma_energy_of_free_electrons_eV": 6.89, "lowest_plasmon_eV": 11.16, "interband_onset_eV": null, "reflectance_percent": {"450 nm": 60, "550 nm": 59, "633 nm": 60, "650 nm": 61}, "permittivity_at_633_nm": {"ε1": -1.2, "ε2": 29}, "interband_ε2": {"0.5 eV": 78, "0.75 eV": 29, "1 eV": 28, "1.25 eV": 34, "1.5 eV": 35, "2 eV": 28, "3 eV": 22, "5 eV": 21}, "plasmonic_quality_−ε1/ε2_at_633_nm": 0.04, "colour_CIELAB": {"L*": 82, "a*": 0, "b*": 0, "C*": 0}, "sunlight_absorbed_by_an_opaque_piece_percent": 33, "daylight_through_a_10_nm_film_percent": 14, "absorption_of_a_small_sphere_in_water_um2_per_um3": {"400 to 700 nm": 9.8, "700 to 1350 nm": 3.8}, "mean_interband_ε2_from_800_to_2500_nm": 35}, "ground_state": {"method": "r²SCAN", "program": "dft", "energy_above_hull_meV_per_atom": 0, "magnetic_order": "none"}, "notes_on_the_results": {"notes": ["The mean ε₁ first rises through zero at 2.10 eV, but with an ε₂ of 29 that is too damped to count as a plasmon. The lowest zero that is sharp, or has little loss, is the plasmon at 11.16 eV.", "Up to 8 eV, the mean ε₂ of the transitions between bands has a local peak of 35 at 1.4 eV. It is already over 1 at 0.3 eV, the lowest energy that is looked at, so no onset is given. A clear window, in which it stays under 1 just above the plasmon, is looked for only where the plasmon lies under 5 eV.", "The absorption of a small sphere of it in water has no strong, clear peak between 0.5 and 5 eV, but rises to 22 μm² per μm³ by 5 eV. The sphere's plasmon needs ε₁ near −3.5 and a small ε₂."]}, "run_times": {"this_property": ["r²SCAN single point with independent-particle optics (16 atoms, 256 k-points, 269 bands, k·p interpolation between the k-points): 4.5 min on 4 vCPUs (Intel Xeon)."]}}